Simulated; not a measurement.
{"formula": "Bi14WO24", "space_group": "P1", "property": "Raman spectrum", "method": {"name": "harmonic modes at Γ, from force constants, Born charges and Raman tensors by perturbation theory in r²SCAN, with Placzek's formula for a powder's areas at 532 nm and 300 K, off resonance", "program": "The DFT code, with our own scripts for the modes, their symmetries and their areas", "known_error": "In our tests on 40 insulators, half of 110 measured Raman lines were met within 1.4%, and nine in ten within 7%; the line of largest area was the one that is measured strongest in 8 of 10 crystals (whose spectra we took from memory), and no efficiency was set against a measured one."}, "notes": ["Strongest means of largest area. Widths aren't calculated, and a narrow line may stand taller.", "Only a few kinds of bond are examined in naming a mode's motion, so it may also stretch others.", "Polar modes are given at their transverse frequencies, with only the Raman area that is scattered within about 15 cm⁻¹ of those. Their longitudinal and oblique waves scatter at other frequencies, and are left out of the lines, the total and the shares.", "The vibrations are calculated without spin–orbit coupling, which can shift them with such heavy atoms.", "Stability away from Γ wasn't calculated.", "The remaining notes are on the crystal's structure and ground state.", "With spin–orbit coupling a gap in r²SCAN is usually too narrow, so it needn't be nearer the real one than the gap without."], "caution": "The crystal's structure or ground state is in some doubt; see the notes after the results.", "values": {"lines_allowed_by_symmetry": 114, "strongest_line_cm-1": 143, "strongest_line_percent_of_area": 30, "strongest_line_efficiency_1e-9_per_cm_per_sr": 1300, "total_efficiency_1e-9_per_cm_per_sr": 4300, "lines": [{"frequency_cm-1": 24, "symmetry": "A", "area_percent_of_strongest": null, "kinetic_energy_and_motion": "O 64%, Bi 29%; turns WO₄ groups"}, {"frequency_cm-1": 29, "symmetry": "A", "area_percent_of_strongest": null, "kinetic_energy_and_motion": "Bi 81%, O 19%"}, {"frequency_cm-1": 31, "symmetry": "A", "area_percent_of_strongest": null, "kinetic_energy_and_motion": "Bi 78%, O 20%"}, {"frequency_cm-1": 39, "symmetry": "A", "area_percent_of_strongest": null, "kinetic_energy_and_motion": "Bi 53%, W 24%, O 22%"}, {"frequency_cm-1": 43, "symmetry": "A", "area_percent_of_strongest": null, "kinetic_energy_and_motion": "Bi 72%, O 21%"}, {"frequency_cm-1": 45, "symmetry": "A", "area_percent_of_strongest": null, "kinetic_energy_and_motion": "Bi 89%"}, {"frequency_cm-1": 51, "symmetry": "A", "area_percent_of_strongest": 1, "kinetic_energy_and_motion": "W 39%, Bi 36%, O 25%"}, {"frequency_cm-1": 54, "symmetry": "A", "area_percent_of_strongest": 3, "kinetic_energy_and_motion": "Bi 44%, W 33%, O 23%"}, {"frequency_cm-1": 56, "symmetry": "A", "area_percent_of_strongest": 4, "kinetic_energy_and_motion": "Bi 84%"}, {"frequency_cm-1": 58, "symmetry": "A", "area_percent_of_strongest": 2, "kinetic_energy_and_motion": "Bi 72%"}, {"frequency_cm-1": 61, "symmetry": "A", "area_percent_of_strongest": 7, "kinetic_energy_and_motion": "Bi 84%"}, {"frequency_cm-1": 63, "symmetry": "A", "area_percent_of_strongest": 6, "kinetic_energy_and_motion": "Bi 87%"}, {"frequency_cm-1": 64, "symmetry": "A", "area_percent_of_strongest": 3, "kinetic_energy_and_motion": "Bi 85%"}, {"frequency_cm-1": 64, "symmetry": "A", "area_percent_of_strongest": "<1", "kinetic_energy_and_motion": "Bi 75%"}, {"frequency_cm-1": 67, "symmetry": "A", "area_percent_of_strongest": 4, "kinetic_energy_and_motion": "Bi 85%"}, {"frequency_cm-1": 67, "symmetry": "A", "area_percent_of_strongest": 2, "kinetic_energy_and_motion": "Bi 86%"}, {"frequency_cm-1": 70, "symmetry": "A", "area_percent_of_strongest": 3, "kinetic_energy_and_motion": "Bi 81%"}, {"frequency_cm-1": 70, "symmetry": "A", "area_percent_of_strongest": 3, "kinetic_energy_and_motion": "Bi 91%"}, {"frequency_cm-1": 71, "symmetry": "A", "area_percent_of_strongest": 2, "kinetic_energy_and_motion": "Bi 87%"}, {"frequency_cm-1": 74, "symmetry": "A", "area_percent_of_strongest": "<1", "kinetic_energy_and_motion": "Bi 94%"}, {"frequency_cm-1": 74, "symmetry": "A", "area_percent_of_strongest": 1, "kinetic_energy_and_motion": "Bi 90%"}, {"frequency_cm-1": 76, "symmetry": "A", "area_percent_of_strongest": 1, "kinetic_energy_and_motion": "Bi 91%"}, {"frequency_cm-1": 90, "symmetry": "A", "area_percent_of_strongest": 5, "kinetic_energy_and_motion": "Bi 78%, O 19%"}, {"frequency_cm-1": 91, "symmetry": "A", "area_percent_of_strongest": "<1", "kinetic_energy_and_motion": "Bi 60%, O 35%"}, {"frequency_cm-1": 92, "symmetry": "A", "area_percent_of_strongest": 2, "kinetic_energy_and_motion": "Bi 82%, O 16%"}, {"frequency_cm-1": 95, "symmetry": "A", "area_percent_of_strongest": 2, "kinetic_energy_and_motion": "Bi 73%, O 26%"}, {"frequency_cm-1": 96, "symmetry": "A", "area_percent_of_strongest": 3, "kinetic_energy_and_motion": "Bi 82%, O 17%"}, {"frequency_cm-1": 98, "symmetry": "A", "area_percent_of_strongest": "<1", "kinetic_energy_and_motion": "Bi 85%"}, {"frequency_cm-1": 100, "symmetry": "A", "area_percent_of_strongest": 7, "kinetic_energy_and_motion": "Bi 78%, O 21%"}, {"frequency_cm-1": 101, "symmetry": "A", "area_percent_of_strongest": 7, "kinetic_energy_and_motion": "Bi 74%, O 25%"}, {"frequency_cm-1": 105, "symmetry": "A", "area_percent_of_strongest": 4, "kinetic_energy_and_motion": "Bi 85%, O 15%"}, {"frequency_cm-1": 107, "symmetry": "A", "area_percent_of_strongest": 9, "kinetic_energy_and_motion": "Bi 79%, O 21%"}, {"frequency_cm-1": 114, "symmetry": "A", "area_percent_of_strongest": 7, "kinetic_energy_and_motion": "Bi 75%, O 25%"}, {"frequency_cm-1": 115, "symmetry": "A", "area_percent_of_strongest": 7, "kinetic_energy_and_motion": "Bi 71%, O 28%"}, {"frequency_cm-1": 116, "symmetry": "A", "area_percent_of_strongest": 9, "kinetic_energy_and_motion": "Bi 77%, O 22%"}, {"frequency_cm-1": 119, "symmetry": "A", "area_percent_of_strongest": 8, "kinetic_energy_and_motion": "Bi 76%, O 24%"}, {"frequency_cm-1": 124, "symmetry": "A", "area_percent_of_strongest": 7, "kinetic_energy_and_motion": "Bi 63%, O 36%"}, {"frequency_cm-1": 125, "symmetry": "A", "area_percent_of_strongest": 4, "kinetic_energy_and_motion": "Bi 52%, O 45%"}, {"frequency_cm-1": 127, "symmetry": "A", "area_percent_of_strongest": 5, "kinetic_energy_and_motion": "Bi 81%, O 18%"}, {"frequency_cm-1": 130, "symmetry": "A", "area_percent_of_strongest": "<1", "kinetic_energy_and_motion": "O 72%, Bi 28%"}, {"frequency_cm-1": 132, "symmetry": "A", "area_percent_of_strongest": 2, "kinetic_energy_and_motion": "O 67%, Bi 33%"}, {"frequency_cm-1": 134, "symmetry": "A", "area_percent_of_strongest": 2, "kinetic_energy_and_motion": "O 70%, Bi 30%"}, {"frequency_cm-1": 136, "symmetry": "A", "area_percent_of_strongest": 3, "kinetic_energy_and_motion": "O 69%, Bi 31%"}, {"frequency_cm-1": 137, "symmetry": "A", "area_percent_of_strongest": 2, "kinetic_energy_and_motion": "O 70%, Bi 30%"}, {"frequency_cm-1": 143, "symmetry": "A", "area_percent_of_strongest": 100, "kinetic_energy_and_motion": "Bi 90%"}, {"frequency_cm-1": 152, "symmetry": "A", "area_percent_of_strongest": 2, "kinetic_energy_and_motion": "Bi 88%"}, {"frequency_cm-1": 159, "symmetry": "A", "area_percent_of_strongest": "<1", "kinetic_energy_and_motion": "Bi 71%, O 29%"}, {"frequency_cm-1": 160, "symmetry": "A", "area_percent_of_strongest": "<1", "kinetic_energy_and_motion": "Bi 71%, O 29%"}, {"frequency_cm-1": 166, "symmetry": "A", "area_percent_of_strongest": "<1", "kinetic_energy_and_motion": "Bi 54%, O 46%"}, {"frequency_cm-1": 170, "symmetry": "A", "area_percent_of_strongest": 5, "kinetic_energy_and_motion": "Bi 90%"}, {"frequency_cm-1": 188, "symmetry": "A", "area_percent_of_strongest": "<1", "kinetic_energy_and_motion": "O 68%, Bi 32%"}, {"frequency_cm-1": 193, "symmetry": "A", "area_percent_of_strongest": "<1", "kinetic_energy_and_motion": "O 74%, Bi 26%"}, {"frequency_cm-1": 200, "symmetry": "A", "area_percent_of_strongest": "<1", "kinetic_energy_and_motion": "O 73%, Bi 27%"}, {"frequency_cm-1": 202, "symmetry": "A", "area_percent_of_strongest": "<1", "kinetic_energy_and_motion": "O 72%, Bi 28%"}, {"frequency_cm-1": 205, "symmetry": "A", "area_percent_of_strongest": 1, "kinetic_energy_and_motion": "O 82%, Bi 18%"}, {"frequency_cm-1": 210, "symmetry": "A", "area_percent_of_strongest": "<1", "kinetic_energy_and_motion": "O 89%"}, {"frequency_cm-1": 213, "symmetry": "A", "area_percent_of_strongest": "<1", "kinetic_energy_and_motion": "O 87%"}, {"frequency_cm-1": 214, "symmetry": "A", "area_percent_of_strongest": "<1", "kinetic_energy_and_motion": "O 87%"}, {"frequency_cm-1": 234, "symmetry": "A", "area_percent_of_strongest": 3, "kinetic_energy_and_motion": "O 81%, Bi 19%"}, {"frequency_cm-1": 238, "symmetry": "A", "area_percent_of_strongest": 1, "kinetic_energy_and_motion": "O 85%"}, {"frequency_cm-1": 244, "symmetry": "A", "area_percent_of_strongest": 2, "kinetic_energy_and_motion": "O 87%; stretches Bi–O"}, {"frequency_cm-1": 250, "symmetry": "A", "area_percent_of_strongest": 1, "kinetic_energy_and_motion": "O 89%; stretches Bi–O"}, {"frequency_cm-1": 261, "symmetry": "A", "area_percent_of_strongest": "<1", "kinetic_energy_and_motion": "O 86%"}, {"frequency_cm-1": 270, "symmetry": "A", "area_percent_of_strongest": 1, "kinetic_energy_and_motion": "O 88%"}, {"frequency_cm-1": 273, "symmetry": "A", "area_percent_of_strongest": 1, "kinetic_energy_and_motion": "O 92%"}, {"frequency_cm-1": 276, "symmetry": "A", "area_percent_of_strongest": 1, "kinetic_energy_and_motion": "O 90%"}, {"frequency_cm-1": 279, "symmetry": "A", "area_percent_of_strongest": "<1", "kinetic_energy_and_motion": "O 95%"}, {"frequency_cm-1": 280, "symmetry": "A", "area_percent_of_strongest": "<1", "kinetic_energy_and_motion": "O 94%"}, {"frequency_cm-1": 282, "symmetry": "A", "area_percent_of_strongest": "<1", "kinetic_energy_and_motion": "O 89%"}, {"frequency_cm-1": 286, "symmetry": "A", "area_percent_of_strongest": "<1", "kinetic_energy_and_motion": "O 93%"}, {"frequency_cm-1": 289, "symmetry": "A", "area_percent_of_strongest": "<1", "kinetic_energy_and_motion": "O 92%"}, {"frequency_cm-1": 292, "symmetry": "A", "area_percent_of_strongest": "<1", "kinetic_energy_and_motion": "O 90%"}, {"frequency_cm-1": 295, "symmetry": "A", "area_percent_of_strongest": "<1", "kinetic_energy_and_motion": "O 97%"}, {"frequency_cm-1": 296, "symmetry": "A", "area_percent_of_strongest": 1, "kinetic_energy_and_motion": "O 94%"}, {"frequency_cm-1": 303, "symmetry": "A", "area_percent_of_strongest": "<1", "kinetic_energy_and_motion": "O 93%; bends WO₄ groups"}, {"frequency_cm-1": 308, "symmetry": "A", "area_percent_of_strongest": 2, "kinetic_energy_and_motion": "O 97%; bends WO₄ groups"}, {"frequency_cm-1": 311, "symmetry": "A", "area_percent_of_strongest": "<1", "kinetic_energy_and_motion": "O 95%"}, {"frequency_cm-1": 317, "symmetry": "A", "area_percent_of_strongest": 3, "kinetic_energy_and_motion": "O 96%"}, {"frequency_cm-1": 321, "symmetry": "A", "area_percent_of_strongest": 3, "kinetic_energy_and_motion": "O 96%"}, {"frequency_cm-1": 328, "symmetry": "A", "area_percent_of_strongest": "<1", "kinetic_energy_and_motion": "O 96%; stretches Bi–O"}, {"frequency_cm-1": 330, "symmetry": "A", "area_percent_of_strongest": "<1", "kinetic_energy_and_motion": "O 95%"}, {"frequency_cm-1": 336, "symmetry": "A", "area_percent_of_strongest": "<1", "kinetic_energy_and_motion": "O 96%; stretches Bi–O"}, {"frequency_cm-1": 340, "symmetry": "A", "area_percent_of_strongest": "<1", "kinetic_energy_and_motion": "O 97%; stretches Bi–O"}, {"frequency_cm-1": 351, "symmetry": "A", "area_percent_of_strongest": 16, "kinetic_energy_and_motion": "O 99%"}, {"frequency_cm-1": 378, "symmetry": "A", "area_percent_of_strongest": "<1", "kinetic_energy_and_motion": "O 100%; stretches Bi–O"}, {"frequency_cm-1": 378, "symmetry": "A", "area_percent_of_strongest": "<1", "kinetic_energy_and_motion": "O 99%; stretches Bi–O"}, {"frequency_cm-1": 414, "symmetry": "A", "area_percent_of_strongest": "<1", "kinetic_energy_and_motion": "O 99%; stretches Bi–O"}, {"frequency_cm-1": 420, "symmetry": "A", "area_percent_of_strongest": "<1", "kinetic_energy_and_motion": "O 99%; stretches Bi–O"}, {"frequency_cm-1": 430, "symmetry": "A", "area_percent_of_strongest": "<1", "kinetic_energy_and_motion": "O 99%; stretches Bi–O"}, {"frequency_cm-1": 431, "symmetry": "A", "area_percent_of_strongest": "<1", "kinetic_energy_and_motion": "O 99%; stretches Bi–O"}, {"frequency_cm-1": 435, "symmetry": "A", "area_percent_of_strongest": "<1", "kinetic_energy_and_motion": "O 99%; stretches Bi–O"}, {"frequency_cm-1": 445, "symmetry": "A", "area_percent_of_strongest": 3, "kinetic_energy_and_motion": "O 99%; stretches Bi–O"}, {"frequency_cm-1": 451, "symmetry": "A", "area_percent_of_strongest": "<1", "kinetic_energy_and_motion": "O 100%; stretches Bi–O"}, {"frequency_cm-1": 470, "symmetry": "A", "area_percent_of_strongest": "<1", "kinetic_energy_and_motion": "O 97%; stretches Bi–O"}, {"frequency_cm-1": 472, "symmetry": "A", "area_percent_of_strongest": "<1", "kinetic_energy_and_motion": "O 97%; stretches Bi–O"}, {"frequency_cm-1": 475, "symmetry": "A", "area_percent_of_strongest": "<1", "kinetic_energy_and_motion": "O 96%; stretches Bi–O"}, {"frequency_cm-1": 489, "symmetry": "A", "area_percent_of_strongest": "<1", "kinetic_energy_and_motion": "O 97%; stretches Bi–O"}, {"frequency_cm-1": 490, "symmetry": "A", "area_percent_of_strongest": "<1", "kinetic_energy_and_motion": "O 97%; stretches Bi–O"}, {"frequency_cm-1": 499, "symmetry": "A", "area_percent_of_strongest": "<1", "kinetic_energy_and_motion": "O 97%; stretches Bi–O"}, {"frequency_cm-1": 505, "symmetry": "A", "area_percent_of_strongest": "<1", "kinetic_energy_and_motion": "O 97%; stretches Bi–O"}, {"frequency_cm-1": 509, "symmetry": "A", "area_percent_of_strongest": "<1", "kinetic_energy_and_motion": "O 97%; stretches Bi–O"}, {"frequency_cm-1": 514, "symmetry": "A", "area_percent_of_strongest": 5, "kinetic_energy_and_motion": "O 98%; stretches Bi–O"}, {"frequency_cm-1": 530, "symmetry": "A", "area_percent_of_strongest": 7, "kinetic_energy_and_motion": "O 97%; stretches Bi–O"}, {"frequency_cm-1": 548, "symmetry": "A", "area_percent_of_strongest": 1, "kinetic_energy_and_motion": "O 97%; stretches Bi–O"}, {"frequency_cm-1": 600, "symmetry": "A", "area_percent_of_strongest": "<1", "kinetic_energy_and_motion": "O 97%; stretches Bi–O"}, {"frequency_cm-1": 605, "symmetry": "A", "area_percent_of_strongest": "<1", "kinetic_energy_and_motion": "O 97%; stretches Bi–O"}, {"frequency_cm-1": 612, "symmetry": "A", "area_percent_of_strongest": "<1", "kinetic_energy_and_motion": "O 97%; stretches Bi–O"}, {"frequency_cm-1": 615, "symmetry": "A", "area_percent_of_strongest": "<1", "kinetic_energy_and_motion": "O 96%; stretches Bi–O"}, {"frequency_cm-1": 615, "symmetry": "A", "area_percent_of_strongest": "<1", "kinetic_energy_and_motion": "O 97%; stretches Bi–O"}, {"frequency_cm-1": 627, "symmetry": "A", "area_percent_of_strongest": "<1", "kinetic_energy_and_motion": "O 96%; stretches Bi–O"}, {"frequency_cm-1": 811, "symmetry": "A", "area_percent_of_strongest": "<1", "kinetic_energy_and_motion": "O 88%; stretches W–O antisymmetrically"}, {"frequency_cm-1": 818, "symmetry": "A", "area_percent_of_strongest": "<1", "kinetic_energy_and_motion": "O 88%; stretches W–O antisymmetrically"}, {"frequency_cm-1": 826, "symmetry": "A", "area_percent_of_strongest": "<1", "kinetic_energy_and_motion": "O 88%; stretches W–O antisymmetrically"}, {"frequency_cm-1": 935, "symmetry": "A", "area_percent_of_strongest": 10, "kinetic_energy_and_motion": "O 100%; stretches W–O symmetrically"}], "optical_modes_by_where_symmetry_allows_them": {"Raman and infrared": "114A"}, "mean_electronic_permittivity": 5.13}, "structure": {"cell": {"a": 8.773, "b": 8.8, "c": 10.597, "alpha": 114.23, "beta": 114.21, "gamma": 89.84}, "sites": [["Bi", "1a", 0, 0, 0], ["Bi", "1a", 0.0245, 0.4951, 0.3381], ["Bi", "1a", 0.0817, 0.9403, 0.6553], ["Bi", "1a", 0.1195, 0.4359, 0.0056], ["Bi", "1a", 0.2098, 0.872, 0.3162], ["Bi", "1a", 0.2791, 0.3493, 0.6588], ["Bi", "1a", 0.3452, 0.7786, 0.0061], ["Bi", "1a", 0.4249, 0.2823, 0.3375], ["Bi", "1a", 0.4896, 0.7442, 0.6555], ["Bi", "1a", 0.6183, 0.6896, 0.3416], ["Bi", "1a", 0.6874, 0.1558, 0.6603], ["Bi", "1a", 0.7745, 0.6607, -0.0007], ["Bi", "1a", 0.8266, 0.0866, 0.3356], ["Bi", "1a", 0.9086, 0.5609, 0.6925], ["W", "1a", 0.54, 0.1918, 0.9698], ["O", "1a", 0.0141, 0.6211, 0.1609], ["O", "1a", 0.0412, 0.033, 0.4832], ["O", "1a", 0.0638, 0.403, 0.5131], ["O", "1a", 0.1016, 0.8205, 0.8466], ["O", "1a", 0.1576, 0.518, 0.846], ["O", "1a", 0.1776, 0.3402, 0.244], ["O", "1a", 0.2252, 0.7109, 0.4849], ["O", "1a", 0.2555, 0.9786, 0.1557], ["O", "1a", 0.3127, 0.6776, 0.1627], ["O", "1a", 0.3793, 0.222, 0.4908], ["O", "1a", 0.4244, 0.3452, 0.0391], ["O", "1a", 0.4349, 0.5921, 0.7539], ["O", "1a", 0.4428, 0.0998, 0.7641], ["O", "1a", 0.5566, 0.8886, 0.494], ["O", "1a", 0.5527, 0.5485, 0.5], ["O", "1a", 0.5371, 0.0273, 0.0267], ["O", "1a", 0.6703, 0.8464, 0.245], ["O", "1a", 0.7538, 0.2874, 0.0369], ["O", "1a", 0.7362, 0.2216, 0.5088], ["O", "1a", 0.7988, 0.7623, 0.8463], ["O", "1a", 0.8593, 0.4635, 0.8468], ["O", "1a", 0.8854, 0.7263, 0.5078], ["O", "1a", 0.9345, 0.0957, 0.7559], ["O", "1a", 0.9517, 0.9145, 0.154]], "relaxed_in": "r²SCAN", "starting_structure": "a calculated one from the Materials Project"}, "ground_state": {"method": "r²SCAN", "program": "dft", "energy_above_hull_meV_per_atom": 5, "magnetic_order": "none"}, "notes_on_the_results": {"notes": ["Its lines under 50 cm⁻¹ aren't counted among the strongest, in the shares or in the efficiencies. They lie close to the laser's own line, and their areas go nearly as the inverse square of an unsure frequency. As calculated, and in percent of the strongest line above 50 cm⁻¹, those areas are 7 at 24, 13 at 29, 8 at 31, under 1 at 39, under 1 at 43 and under 1 at 45 cm⁻¹.", "In the vibration at 143 cm⁻¹, with the largest move of an atom taken as 0.1 Å, the first-order changes of length include +0.01 to +0.05 Å for Bi–O (2.08 to 2.41 Å long, and changing most at 2.21).", "For the three strongest lines above 50 cm⁻¹, the sites with at least 15% of the kinetic energy are: none in the A line at 143 cm⁻¹; none in the A line at 351 cm⁻¹; O18 (28%), O13 (25%), O11 (24%) and O16 (23%) in the A line at 935 cm⁻¹. An element's sites are numbered in the structure's order.", "The remaining notes are on the crystal's structure and ground state.", "The crystal's relaxation moved far from the starting structure.", "Learned potentials relaxed some other structures of this formula and put them higher, and DFT didn't calculate them, so one may still be lower.", "The ground state's band edges weren't searched for again with spin–orbit coupling, so its gap with that may be too wide.", "Without spin–orbit coupling, a wide gap in r²SCAN of an oxide of Bi is typically within about 10% of the measured edge of absorption."]}, "run_times": {"this_property": ["r²SCAN DFPT Γ-point phonons, permittivity and Born charges with their ground state (39 atoms, 3×3×3 k-mesh, further k-points of its own for the field's response): 19 s on one H100 GPU.", "r²SCAN DFPT Raman tensors and χ⁽²⁾ with their ground state (39 atoms, 2×2×2 k-mesh, 3×3×3 k-mesh for the density and further k-points of its own for the field's response): 25 min on 16 vCPUs (Intel Xeon).", "Together these used 6.6 vCPU-hours and 19 s of an H100."]}}